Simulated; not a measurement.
{"material": "amorphous As₅Te₅₀S₄₅", "nominal_atomic_percent": {"As": 5.0, "S": 45.0, "Te": 50.0}, "how_its_cells_were_made": "A learned potential (a NEP) cooled 6 melts of about 100 atoms (starting temperature 1200 K) at 0.7 K/ps, under 0.3 GPa, and another, PET-MAD, annealed them. VASP, in r²SCAN+rVV10 without spin, then relaxed each glass's atoms and volume at 0 K. The melts were cooled under a load, which was chosen to bring six trial glasses near their measured densities. So fast a quench leaves more disorder than a real glass has, and the composition may really crystallise or unmix.", "cell": "Number 3 of 6. One cell's values scatter about the glass's.", "atoms_in_the_cell": {"As": 4, "S": 45, "Te": 50}, "structure": {"method": "A learned potential's quench, last relaxed in r²SCAN+rVV10 by our DFT code.", "cubic_cell_side_angstrom": 14.49, "positions_angstrom": {"As": [[3.64, 1.9, 14.03], [10.57, 4.81, 6.4], [3.44, 1.81, 4.04], [9.44, 6.41, 8.91]], "S": [[3.43, 1.09, 11.91], [11.1, 5.79, 4.43], [7.09, 11.81, 6.55], [13.55, 1.09, 9.31], [12.76, 11.3, 0.34], [4.02, 12.58, 13.67], [0.95, 13.47, 4.33], [3.6, 11.3, 4.17], [10.21, 5.75, 0.94], [14.24, 12.49, 7.46], [11.47, 6.29, 7.85], [9.49, 9.66, 0.6], [1.35, 4.98, 2.78], [1.55, 9.8, 8.76], [7.95, 10.43, 3.67], [8.57, 8.34, 8.08], [1.94, 3.47, 13.89], [4.49, 9.67, 5.05], [5.49, 3.05, 13.66], [3.45, 5.01, 3.5], [8.47, 5.28, 7.07], [11.38, 7.45, 10.71], [13.35, 12.59, 11.27], [10.59, 7.65, 12.52], [12.2, 5.22, 1.2], [4.98, 2.12, 5.67], [8.44, 10.53, 5.63], [4.17, 6.13, 6.6], [0.05, 8.55, 1.73], [5.11, 11.95, 0.8], [6.28, 10.11, 10.69], [4.3, 3.4, 2.65], [10.27, 1.22, 7.25], [0.93, 5.44, 6.19], [7.03, 11.43, 12.08], [11.45, 10.58, 8.21], [9.51, 13.67, 4.4], [10.32, 2.52, 13.75], [5.74, 2.57, 9.9], [4.38, 0.18, 2.73], [7.92, 4.74, 3.75], [6.16, 6.27, 9.63], [2.38, 6.93, 6.06], [5.19, 9.91, 0.85], [2.21, 13.87, 9.33]], "Te": [[10.59, 13.47, 10.82], [12.78, 13.46, 5.9], [10.7, 12.99, 7.76], [5.34, 6.39, 1.07], [14.29, 7.55, 3.85], [1.11, 7.46, 11.79], [11.7, 0.31, 2.11], [2.55, 10.97, 10.57], [13.58, 10.44, 12.13], [9.41, 10.15, 9.4], [10.84, 3.42, 11.49], [10.0, 10.07, 12.79], [0.26, 5.04, 8.52], [12.2, 11.12, 4.07], [7.98, 14.07, 9.76], [5.27, 10.3, 7.25], [1.1, 14.09, 0.29], [13.58, 2.68, 5.45], [13.52, 6.06, 13.71], [2.81, 6.9, 0.07], [12.18, 2.48, 8.04], [5.78, 13.4, 4.22], [8.33, 1.1, 13.51], [1.58, 1.24, 7.96], [12.0, 9.25, 1.38], [2.74, 9.42, 1.24], [2.48, 3.61, 9.2], [14.14, 9.68, 5.59], [14.39, 12.21, 2.24], [4.1, 7.16, 8.89], [6.83, 7.49, 13.54], [4.24, 9.04, 11.64], [13.49, 3.88, 11.93], [7.72, 0.86, 4.63], [5.48, 4.47, 11.4], [7.53, 7.04, 3.46], [8.0, 5.29, 12.4], [9.33, 12.2, 2.49], [5.69, 13.53, 12.01], [7.98, 2.22, 8.86], [11.53, 2.63, 3.58], [4.17, 0.2, 6.95], [1.89, 12.05, 5.99], [13.97, 8.67, 9.85], [13.13, 0.89, 14.34], [10.14, 7.94, 4.27], [1.33, 14.17, 11.84], [8.85, 3.85, 1.58], [9.77, 13.26, 13.54], [0.91, 3.03, 1.56]]}}, "density": {"method": "The volume that VASP's r²SCAN+rVV10 gave after the learned potential's quench.", "known_error": "It was about 4% under the measured density in 32 chalcogenide glasses and films.", "g_per_cm3": 4.43}, "thermal_conductivity": {"method": "Calculated by the harmonic theory of Allen and Feldman, in r²SCAN+rVV10 without spin, by our plane-wave PAW DFT code. That relaxed the cell's atoms again at its volume, to 0.003 eV/Å, and found its force constants by perturbation theory, at 300 eV and Γ. They were interpolated to 4×4×4 wavevectors. The long-ranged forces of the Born charges are left out in this cell, where the filled and empty levels at that k-point, which may be a defect's, lie within 0.5 eV, and the levels there are smeared by 0.05 eV. A mode's diffusivity sums its couplings to the others by the heat flux, and we gave that sum's delta function a Gaussian's standard deviation of 0.38 meV, which is four spacings of the lower half of the modes. The modes have Bose–Einstein statistics, and the structure is frozen at every temperature. Anharmonicity, the long free paths of sound waves, any electrons' heat and a film's interfaces are left out.", "known_error": "It usually reads low, and it failed its check on changes. For about 35 chalcogenide glasses and films at room temperature, it gave a median of about 0.75 of the measured value, and 0.6 to 1.15 for eight in ten. Most bulk selenides read about 0.7, as did Ge₂Sb₂Te₅, the best-measured film, while one laboratory's films and two Te-rich glasses mostly read high. It followed the changes among bulk Ge–Ga–Se glasses, but among like tellurides it did worse than assuming none. Other temperatures are unchecked, and many such glasses soften or crystallise below 600 K.", "cautions": ["Some of these results are doubtful; see the notes after them."], "at_300_k_w_per_m_k": 0.148, "along_x_y_and_z_at_300_k_w_per_m_k": [0.149, 0.15, 0.145], "by_temperature_w_per_m_k": {"100 K": 0.136, "150 K": 0.143, "200 K": 0.146, "250 K": 0.147, "300 K": 0.148, "400 K": 0.149, "500 K": 0.149, "600 K": 0.149}, "notes_on_the_results": {"cautions": ["In this cell, some interpolated modes away from Γ are imaginary, and are left out."]}}, "run_times": ["r²SCAN+rVV10 relaxation, perturbation theory and Allen–Feldman sums in our DFT code (99 atoms): 970 s on 16 vCPUs (AMD EPYC)."]}